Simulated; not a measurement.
{"formula": "C11H18Cl3N2NbO2", "space_group": "P-1", "property": "electric field gradients and quadrupole couplings", "method": {"name": "r²SCAN+rVV10", "program": "dft", "known_error": "In our tests on 74 crystals, 83 quadrupole couplings of various elements lay typically 10% from the measured ones, and within 25% four times in five, though small ones can be far off."}, "notes": ["The gradients are for atoms at rest. Vzz is the tensor's principal value of largest size. A coupling is the size of eQVzz/h, for the isotope's tabulated quadrupole moment Q (Stone, IAEA, INDC(NDS)-0833, 2021). A site's number counts its element's sites in the structure's order.", "Our tests had no ²H, and no ¹⁴N in a molecule. Where water or a CH₃, NH₃ or NH₄ group turns, a measured coupling is an average, and can be far smaller."], "caution": "The crystal's structure or ground state is in some doubt; see the notes after the results.", "values": {"sites": {"N1": {"Vzz_1e21_V_per_m2": -10.9, "asymmetry": 0.38, "isotope": "14N", "quadrupole_coupling_size_MHz": 5.41, "highest_NQR_line_MHz": 4.57}, "N2": {"Vzz_1e21_V_per_m2": -5.28, "asymmetry": 0.76, "isotope": "14N", "quadrupole_coupling_size_MHz": 2.61, "highest_NQR_line_MHz": 2.45}, "H1": {"Vzz_1e21_V_per_m2": 2.7, "asymmetry": 0.06, "isotope": "2H", "quadrupole_coupling_size_MHz": 0.187, "highest_NQR_line_MHz": 0.143}, "H2": {"Vzz_1e21_V_per_m2": 2.84, "asymmetry": 0.07, "isotope": "2H", "quadrupole_coupling_size_MHz": 0.196, "highest_NQR_line_MHz": 0.151}, "H3": {"Vzz_1e21_V_per_m2": 2.73, "asymmetry": 0.07, "isotope": "2H", "quadrupole_coupling_size_MHz": 0.189, "highest_NQR_line_MHz": 0.145}, "H4": {"Vzz_1e21_V_per_m2": 2.86, "asymmetry": 0.06, "isotope": "2H", "quadrupole_coupling_size_MHz": 0.198, "highest_NQR_line_MHz": 0.151}, "H5": {"Vzz_1e21_V_per_m2": 2.9, "asymmetry": 0.1, "isotope": "2H", "quadrupole_coupling_size_MHz": 0.201, "highest_NQR_line_MHz": 0.155}, "H6": {"Vzz_1e21_V_per_m2": 2.75, "asymmetry": 0.08, "isotope": "2H", "quadrupole_coupling_size_MHz": 0.19, "highest_NQR_line_MHz": 0.147}, "H7": {"Vzz_1e21_V_per_m2": 2.63, "asymmetry": 0.09, "isotope": "2H", "quadrupole_coupling_size_MHz": 0.182, "highest_NQR_line_MHz": 0.14}, "H8": {"Vzz_1e21_V_per_m2": 2.63, "asymmetry": 0.08, "isotope": "2H", "quadrupole_coupling_size_MHz": 0.182, "highest_NQR_line_MHz": 0.14}, "H9": {"Vzz_1e21_V_per_m2": 2.64, "asymmetry": 0.08, "isotope": "2H", "quadrupole_coupling_size_MHz": 0.182, "highest_NQR_line_MHz": 0.14}, "H10": {"Vzz_1e21_V_per_m2": 2.59, "asymmetry": 0.08, "isotope": "2H", "quadrupole_coupling_size_MHz": 0.179, "highest_NQR_line_MHz": 0.138}, "H11": {"Vzz_1e21_V_per_m2": 2.86, "asymmetry": 0.07, "isotope": "2H", "quadrupole_coupling_size_MHz": 0.198, "highest_NQR_line_MHz": 0.152}, "H12": {"Vzz_1e21_V_per_m2": 2.91, "asymmetry": 0.06, "isotope": "2H", "quadrupole_coupling_size_MHz": 0.201, "highest_NQR_line_MHz": 0.154}, "H13": {"Vzz_1e21_V_per_m2": 2.66, "asymmetry": 0.1, "isotope": "2H", "quadrupole_coupling_size_MHz": 0.184, "highest_NQR_line_MHz": 0.142}, "H14": {"Vzz_1e21_V_per_m2": 2.7, "asymmetry": 0.09, "isotope": "2H", "quadrupole_coupling_size_MHz": 0.186, "highest_NQR_line_MHz": 0.144}, "H15": {"Vzz_1e21_V_per_m2": 2.66, "asymmetry": 0.1, "isotope": "2H", "quadrupole_coupling_size_MHz": 0.184, "highest_NQR_line_MHz": 0.143}, "H16": {"Vzz_1e21_V_per_m2": 2.74, "asymmetry": 0.1, "isotope": "2H", "quadrupole_coupling_size_MHz": 0.19, "highest_NQR_line_MHz": 0.147}, "H17": {"Vzz_1e21_V_per_m2": 2.77, "asymmetry": 0.1, "isotope": "2H", "quadrupole_coupling_size_MHz": 0.192, "highest_NQR_line_MHz": 0.149}, "H18": {"Vzz_1e21_V_per_m2": 2.68, "asymmetry": 0.09, "isotope": "2H", "quadrupole_coupling_size_MHz": 0.185, "highest_NQR_line_MHz": 0.143}, "Nb": {"Vzz_1e21_V_per_m2": -14.9, "asymmetry": 0.31, "isotope": "93Nb", "quadrupole_coupling_size_MHz": 115, "highest_NQR_line_MHz": 19.0}, "C1": {"Vzz_1e21_V_per_m2": 2.11, "asymmetry": 0.36}, "C2": {"Vzz_1e21_V_per_m2": -2.99, "asymmetry": 0.02}, "C3": {"Vzz_1e21_V_per_m2": 3.6, "asymmetry": 0.06}, "C4": {"Vzz_1e21_V_per_m2": 3.09, "asymmetry": 0.11}, "C5": {"Vzz_1e21_V_per_m2": 2.1, "asymmetry": 0.35}, "C6": {"Vzz_1e21_V_per_m2": 2.33, "asymmetry": 0.19}, "C7": {"Vzz_1e21_V_per_m2": 3.02, "asymmetry": 0.17}, "C8": {"Vzz_1e21_V_per_m2": 5.1, "asymmetry": 0.18}, "C9": {"Vzz_1e21_V_per_m2": 4.59, "asymmetry": 0.22}, "C10": {"Vzz_1e21_V_per_m2": 5.41, "asymmetry": 0.04}, "C11": {"Vzz_1e21_V_per_m2": 5.18, "asymmetry": 0.04}, "O1": {"Vzz_1e21_V_per_m2": -18.3, "asymmetry": 0.73, "isotope": "17O", "quadrupole_coupling_size_MHz": 11.3, "highest_NQR_line_MHz": 3.14}, "O2": {"Vzz_1e21_V_per_m2": -17.9, "asymmetry": 0.69, "isotope": "17O", "quadrupole_coupling_size_MHz": 11.1, "highest_NQR_line_MHz": 3.08}, "Cl1": {"Vzz_1e21_V_per_m2": 8.7, "asymmetry": 0.63, "Vzz_axis": "towards a neighbouring Nb", "isotope": "35Cl", "quadrupole_coupling_size_MHz": 17.2, "highest_NQR_line_MHz": 9.15}, "Cl2": {"Vzz_1e21_V_per_m2": 8.02, "asymmetry": 0.58, "Vzz_axis": "towards a neighbouring Nb", "isotope": "35Cl", "quadrupole_coupling_size_MHz": 15.8, "highest_NQR_line_MHz": 8.35}, "Cl3": {"Vzz_1e21_V_per_m2": 8.62, "asymmetry": 0.51, "Vzz_axis": "towards a neighbouring Nb", "isotope": "35Cl", "quadrupole_coupling_size_MHz": 17.0, "highest_NQR_line_MHz": 8.87}}}, "structure": {"cell": {"a": 7.463, "b": 10.378, "c": 11.17, "alpha": 65.11, "beta": 80.12, "gamma": 84.08}, "sites": [["N", "2i", 0.0749, 0.2308, 0.4193], ["N", "2i", 0.1612, 0.2159, 0.3129], ["H", "2i", 0.0355, 0.9444, 0.4094], ["H", "2i", 0.0647, 0.4711, 0.2004], ["H", "2i", 0.1232, 0.1533, 0.6178], ["H", "2i", 0.1278, 0.3157, 0.8166], ["H", "2i", 0.1617, 0.7392, 0.3864], ["H", "2i", 0.2012, 0.0423, 0.5329], ["H", "2i", 0.1803, 0.6917, 0.8568], ["H", "2i", 0.1791, 0.7899, 0.0288], ["H", "2i", 0.2494, 0.8721, 0.7846], ["H", "2i", 0.329, 0.637, 0.0524], ["H", "2i", 0.343, 0.3143, 0.6205], ["H", "2i", 0.3564, 0.5289, 0.4059], ["H", "2i", 0.3542, 0.6155, 0.7019], ["H", "2i", 0.3598, 0.8484, 0.1522], ["H", "2i", 0.3949, 0.8006, 0.6007], ["H", "2i", 0.406, 0.1172, 0.9104], ["H", "2i", 0.4179, 0.3244, 0.3619], ["H", "2i", 0.4787, 0.2964, 0.8356], ["Nb", "2i", 0.3072, 0.186, 0.1828], ["C", "2i", 0.0255, 0.5274, 0.7131], ["C", "2i", 0.0338, 0.6477, 0.5917], ["C", "2i", 0.0906, 0.1131, 0.5485], ["C", "2i", 0.1351, 0.4081, 0.722], ["C", "2i", 0.1528, 0.6467, 0.4805], ["C", "2i", 0.2554, 0.407, 0.6124], ["C", "2i", 0.2627, 0.5271, 0.4922], ["C", "2i", 0.2832, 0.7628, 0.8504], ["C", "2i", 0.3024, 0.7482, 0.9869], ["C", "2i", 0.4453, 0.702, 0.6752], ["C", "2i", 0.4839, 0.8143, 0.1048], ["O", "2i", 0.4546, 0.8297, 0.9752], ["O", "2i", 0.4575, 0.7215, 0.794], ["Cl", "2i", 0.1147, 0.0617, 0.1178], ["Cl", "2i", 0.2574, 0.4091, 0.0028], ["Cl", "2i", 0.4461, 0.9663, 0.3286]], "relaxed_in": "r²SCAN+rVV10", "starting_structure": "a measured one from the Crystallography Open Database"}, "ground_state": {"method": "r²SCAN+rVV10", "program": "dft", "energy_above_hull_meV_per_atom": 244, "magnetic_order": "none"}, "notes_on_the_results": {"notes": ["By Löwdin's projections, Cl1's p orbital along the axis of Vzz holds 1.73 electrons, and the two across it 1.88 each on average; Cl2's p orbital along the axis of Vzz holds 1.72 electrons, and the two across it 1.87 each on average; Cl3's p orbital along the axis of Vzz holds 1.73 electrons, and the two across it 1.89 each on average. These counts move charge from anions to cations, so they compare only between sites with like neighbours, and to about 0.03 electron. In our tests an imbalance of under 0.2 electron followed the gradient poorly.", "The remaining notes are on the crystal's structure and ground state.", "In our tests on crystals of molecules, so narrow a gap in r²SCAN+rVV10 was typically 25 to 40% narrower than HSE06's."]}, "run_times": {"this_property": ["r²SCAN+rVV10 single point with electric field gradients (74 atoms, 60 k-points): 71 s on 16 vCPUs (Intel Xeon).", "r²SCAN+rVV10 single point (74 atoms, 60 k-points): 87 s on 16 vCPUs (Intel Xeon).", "Together these used 42 vCPU-minutes."]}}